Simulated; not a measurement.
{"formula": "C16H12CdN6O4", "space_group": "C2/c", "property": "band gap", "method": {"name": "HSE06, without phonons or spin–orbit coupling, but for the values that name the coupling", "program": "dft", "known_error": "In our tests on 150 semiconductors to which it gave 1 to 4 eV, HSE06 missed the measured gap by 0.3 eV on average, and was up to about 1 eV too narrow in ionic ones."}, "notes": ["Coordinates of k are in the reciprocal axes of the conventional cell."], "values": {"band_gap_eV": 3.14, "gap_type": "direct", "valence_top_at": "zone-boundary point k = (1, 0, 0)", "conduction_bottom_at": "zone-boundary point k = (1, 0, 0)", "least_direct_gap_eV": 3.14, "band_gap_with_spin_orbit_eV": 3.14}, "structure": {"cell": {"a": 24.046, "b": 9.487, "c": 6.908, "beta": 102.77}, "sites": [["Cd", "4e", 0, 0.0771, 0.25], ["C", "8f", 0.0493, 0.3313, 0.971], ["C", "8f", 0.0923, 0.3131, 0.1614], ["C", "8f", 0.0969, 0.1285, 0.6268], ["C", "8f", 0.1138, 0.2173, 0.4773], ["C", "8f", 0.1458, 0.3788, 0.1948], ["C", "8f", 0.1664, 0.2854, 0.5231], ["C", "8f", 0.183, 0.3659, 0.3764], ["C", "8f", 0.2015, 0.2738, 0.7229], ["O", "8f", 0.0471, 0.0696, 0.5832], ["O", "8f", 0.2464, 0.3425, 0.7814], ["N", "8f", 0.0773, 0.2329, 0.3003], ["N", "8f", 0.1308, 0.1113, 0.802], ["N", "8f", 0.1812, 0.1833, 0.842], ["H", "8f", 0.0392, 0.2295, 0.898], ["H", "8f", 0.0096, 0.3732, 0.9999], ["H", "8f", 0.065, 0.402, 0.8706], ["H", "8f", 0.1573, 0.4389, 0.0767], ["H", "8f", 0.2055, 0.1694, 0.9838], ["H", "8f", 0.224, 0.4189, 0.4076]], "relaxed_in": "r²SCAN+rVV10", "starting_structure": "a measured one from the Crystallography Open Database"}, "ground_state": {"method": "r²SCAN+rVV10", "program": "dft", "energy_above_hull_meV_per_atom": 205, "band_gap_eV": 2.29, "magnetic_order": "none"}, "notes_on_the_results": {"notes": ["The valence bands are as high at a point near k = (0.22, 0.27, 0.31), to within 0.01 eV.", "Spin–orbit coupling doesn't change the gap in r²SCAN on this structure, and so is taken not to change HSE06's."]}, "run_times": {"this_property": ["HSE06 single point with band energies (78 atoms, 15 k-points, bands at 8 k-points): 51 s on 32 vCPUs (AMD EPYC).", "r²SCAN single point, 2 runs (78 atoms): 9 s (15 k-points) and 18 s (60 k-points) on 16 vCPUs (AMD EPYC).", "r²SCAN single point with band energies, 3 runs (78 atoms, 15 k-points): from 22 s (bands at 26 k-points) to 33 s (bands at 55 k-points) on 16 vCPUs (AMD EPYC), summing to 81 s.", "r²SCAN+SOC single point with band energies (78 atoms, 15 k-points, with a search for the band edges over many further k-points): 44 s on 16 vCPUs (AMD EPYC).", "Together these used 68 vCPU-minutes.", "Of these, the runs added for a study of the band edges with spin–orbit coupling (methods run: r²SCAN, r²SCAN+SOC) used 41 vCPU-minutes.", "A calculation may also rest on runs that weren't added for it."]}}